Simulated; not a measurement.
{"material": "amorphous SiO₂/largely crystalline HfO₂ with an oxide layer of 75% C and 25% Al", "family": "dipole layers between amorphous silica and largely crystalline hafnia", "design": {"dopant": "C", "codopant": "Al", "share": 25}, "added_cations_1e14_per_cm2": {"Al": 1.81, "C": 5.44}, "method": "Learned potentials made this structure. NEP89 quenched the two films, and PET-MAD relaxed them, and then, with every mass set to 25 u, melted the middle of the stack at 5000 K, held it at 3200 K for 4.5 ps, cooled it to 1400 K in 9 ps and then to 100 K, and relaxed it. r²SCAN at 500 eV (PAW, Γ point, dipole correction) then relaxed it for up to 12 steps, towards 0.12 eV/Å. Atoms tagged 0 stayed where the potentials put them, and those tagged 2 moved as one body. The undoped stacks' and crystalline oxides' values were calculated beforehand in the DFT code, with the same PAW files. A threshold shift is the vacuum step of a blank, which is the same stack with a layer of HfO₂, less this stack's. In trials with C alone, no chain of bonds joined the silica to the hafnia in 12 of 16 cells. The shift of such a cell is that of two separate faces with the oxide between them, and not of a bonded gate stack. About half of the carbon was free CO₂.", "check_against_measurements": "This method missed its check: for six elements, differences between mean shifts were 0.32 V off, where 0.25 was allowed and predicting no change gives 0.44. That supports a large change's direction, and not its size. The other quantities are unchecked. Measured with Al alone, in other stacks: +40 mV for each 10¹⁴/cm² (Suarez-Segovia et al., IEEE Electron Device Letters), and +0.12 V for 0.56 nm of its oxide (Zheng et al., IEEE Transactions on Electron Devices, 2022). No measured shift was compared for C.", "limits": "There is no silicon channel, gate metal or fixed charge, and the layer was put at the interface by hand. The potentials have no explicit long-range electrostatics. PET-MAD's energies favour large dipoles more than r²SCAN's do, so it probably exaggerates differences between layers. The slab's free faces can set its gap. The melt's height is fixed by an assumed volume for each oxide, which the added thickness mostly repeats.", "note": "This is one small glass. Its step scatters from glass to glass by 0.6 to 1.2 V, depending on the layer, so only the mean of many is a prediction. A state's shares are as the DFT code divides it among the atoms, and another division would give other shares.", "zero_of_the_shifts": "The blank only adds HfO₂ to HfO₂, which should shift nothing, yet its vacuum step lies 0.26 ± 0.05 V from that of the stack with no layer, for an unknown cause. So the zero of these shifts is unsure by about that much, and those from the blank were mostly more negative than the measured ones.", "threshold_shift_of_all_cells_V": {"mean": -0.354, "standard_error": 0.119, "cells": 121, "mean_from_the_stack_with_no_layer": -0.088}, "r2SCAN": {"vacuum_step_hafnia_less_silica_eV": 1.707, "slab_gap_eV": 1.594, "highest_filled_state_shares": {"O": 0.96, "Si": 0.0, "Hf": 0.01, "C": 0.02, "Al": 0.01}, "lowest_empty_state_shares": {"O": 0.46, "Si": 0.08, "Hf": 0.0, "C": 0.45, "Al": 0.0}, "threshold_shift_V": -2.623, "largest_force_left_eV_per_angstrom": 0.7, "dopants": {"Al": {"effective_coordination_number": 3.97, "oxygen_bond_angstrom": 1.782, "share_of_its_oxygens_on_Si": 0.14, "share_of_its_oxygens_on_Hf": 0.43}, "C": {"effective_coordination_number": 2.31, "oxygen_bond_angstrom": 1.202, "share_of_its_oxygens_on_Si": 0.07, "share_of_its_oxygens_on_Hf": 0.14}}, "Si_O_Si_bridges": 47, "oxygens_on_one_Si": 2, "O_O_bonds": 0}, "structure_from_the_learned_potentials": {"cell_angstrom": [10.5, 10.5, 30.0], "elements": "O O O O O O O O O O Si O O Si O Si O Si Si Si O O Si O Si Si O O O O O O O O O Si Si Si Si O O O O Si Si Si Si O O O O O O Si O Si Si Si O Si Si O O O Si O O O O O O O O O Hf O O Hf O O O O Hf Hf O Hf Hf O O O O O O O Hf Hf Hf O O O Hf O O O O Hf O O O O O Hf Hf O O O O Hf O O O Hf Hf O O Hf Hf O O O Hf O Hf O O Hf Hf O Hf O Hf O O O O O O C Al O O O O O O O C O O C O C Al O C O C", "tags": "11111101011001100110110011000111111010000000110010101101010001010100000021221212222211112112111112211221111222121222221121212211222221111121221111111111111111111111111", "positions_angstrom": [[7.652, 4.126, 14.918], [5.067, 6.225, 12.845], [9.063, 10.033, 10.618], [1.084, 0.198, 10.396], [9.604, 3.821, 10.127], [1.171, 5.093, 10.691], [4.453, 9.65, 6.793], [10.455, 0.503, 12.688], [8.537, 1.467, 6.345], [9.106, 6.568, 10.845], [4.0, 5.222, 12.129], [7.376, 3.233, 5.032], [0.946, 4.693, 7.034], [3.813, 2.072, 13.08], [5.879, 0.078, 10.64], [6.876, 3.673, 8.955], [5.668, 2.308, 6.557], [6.099, 0.011, 12.261], [0.696, 3.58, 10.223], [7.638, 4.477, 6.073], [7.332, 4.818, 9.999], [6.975, 2.129, 9.451], [7.037, 1.801, 5.817], [3.736, 7.984, 8.852], [1.183, 1.1, 11.769], [10.25, 10.238, 9.557], [4.227, 7.091, 6.446], [0.634, 2.072, 6.625], [2.06, 8.692, 6.927], [9.441, 8.618, 12.721], [3.232, 2.193, 14.547], [4.002, 5.768, 10.535], [7.689, 0.224, 12.683], [0.88, 2.655, 11.5], [10.36, 6.218, 12.936], [10.15, 5.696, 7.057], [9.037, 7.103, 12.368], [1.544, 3.213, 7.363], [5.978, 0.838, 9.204], [6.539, 0.26, 5.44], [0.088, 8.867, 8.759], [5.784, 6.479, 8.422], [7.687, 3.846, 7.571], [4.573, 2.698, 7.683], [6.025, 7.443, 12.332], [4.802, 6.918, 9.628], [0.469, 8.68, 7.177], [9.09, 5.178, 5.932], [5.813, 7.572, 10.719], [5.279, 3.87, 8.597], [6.785, 1.065, 17.542], [10.352, 9.984, 6.401], [2.547, 5.721, 12.791], [9.132, 10.147, 12.234], [9.738, 0.863, 8.532], [1.17, 5.924, 12.051], [5.798, 6.813, 6.815], [8.883, 5.268, 9.914], [4.536, 1.378, 8.639], [9.944, 0.983, 6.931], [3.575, 8.362, 7.263], [7.508, 6.926, 12.829], [6.461, 5.6, 5.986], [2.699, 1.128, 12.284], [6.073, 9.755, 6.656], [4.066, 3.601, 12.35], [9.519, 5.755, 8.551], [6.605, 8.215, 6.504], [3.15, 3.108, 7.022], [6.627, 10.364, 8.072], [1.504, 2.949, 8.951], [10.481, 7.232, 6.66], [4.693, 1.389, 23.151], [1.063, 5.243, 19.346], [1.191, 8.11, 24.541], [1.188, 9.364, 22.957], [9.994, 2.728, 21.205], [6.44, 5.526, 23.44], [5.481, 10.02, 16.604], [1.193, 6.639, 23.153], [6.439, 4.151, 24.91], [8.187, 9.366, 22.958], [9.94, 5.527, 23.44], [4.693, 2.858, 24.542], [8.2, 7.675, 19.264], [1.211, 3.898, 20.814], [9.976, 1.262, 19.782], [9.911, 5.285, 21.312], [8.19, 6.642, 23.15], [2.547, 8.934, 14.373], [2.943, 2.775, 21.043], [1.194, 4.113, 22.961], [8.31, 10.473, 19.417], [6.456, 0.025, 21.29], [2.813, 6.5, 19.319], [1.196, 9.076, 20.798], [2.864, 1.368, 19.537], [2.942, 1.711, 24.968], [2.94, 4.152, 24.919], [2.956, 7.95, 20.996], [8.255, 3.831, 20.852], [9.936, 1.712, 24.968], [2.942, 6.962, 24.968], [6.532, 5.299, 21.328], [8.212, 5.187, 19.317], [6.597, 6.382, 19.681], [4.726, 2.46, 19.315], [6.44, 9.402, 24.916], [8.191, 1.394, 23.142], [4.691, 6.641, 23.149], [2.965, 0.052, 21.228], [9.938, 0.276, 23.441], [4.665, 3.912, 20.771], [6.439, 6.96, 24.967], [9.94, 6.962, 24.966], [4.697, 9.365, 22.956], [4.688, 4.114, 22.959], [2.94, 0.276, 23.44], [6.255, 7.998, 20.828], [1.154, 10.492, 19.385], [1.19, 1.389, 23.157], [4.565, 9.138, 20.826], [4.692, 8.11, 24.54], [3.25, 9.058, 11.434], [2.941, 9.403, 24.909], [8.191, 2.86, 24.537], [6.533, 1.331, 19.647], [6.46, 2.818, 21.076], [8.191, 4.118, 22.955], [6.445, 1.709, 24.965], [8.19, 8.111, 24.541], [9.939, 4.154, 24.912], [6.443, 0.274, 23.44], [2.93, 5.278, 21.172], [8.302, 2.436, 19.359], [9.946, 6.536, 19.666], [8.161, 9.105, 20.8], [9.924, 7.986, 21.101], [1.191, 2.862, 24.545], [4.805, 10.484, 19.314], [2.942, 5.524, 23.445], [9.936, 9.403, 24.913], [9.961, 10.493, 21.359], [4.807, 5.489, 19.374], [9.488, 3.24, 13.805], [1.102, 7.716, 19.226], [1.142, 2.462, 19.284], [8.566, 3.672, 14.369], [3.628, 2.063, 16.245], [1.414, 7.644, 11.318], [5.765, 8.984, 12.817], [3.17, 0.724, 17.418], [3.122, 3.503, 17.134], [2.913, 5.711, 17.435], [0.572, 9.493, 15.459], [5.195, 1.187, 12.918], [2.355, 8.364, 11.372], [7.694, 7.033, 16.176], [5.358, 1.673, 15.989], [5.897, 0.765, 16.711], [9.731, 6.503, 17.147], [8.706, 6.777, 16.662], [4.198, 9.748, 17.804], [4.092, 4.934, 15.711], [3.415, 4.746, 16.712], [3.979, 8.213, 18.634], [1.563, 9.218, 14.927]]}, "structure_after_r2SCAN": {"cell_angstrom": [10.5, 10.5, 30.0], "elements": "O O O O O O O O O O Si O O Si O Si O Si Si Si O O Si O Si Si O O O O O O O O O Si Si Si Si O O O O Si Si Si Si O O O O O O Si O Si Si Si O Si Si O O O Si O O O O O O O O O Hf O O Hf O O O O Hf Hf O Hf Hf O O O O O O O Hf Hf Hf O O O Hf O O O O Hf O O O O O Hf Hf O O O O Hf O O O Hf Hf O O Hf Hf O O O Hf O Hf O O Hf Hf O Hf O Hf O O O O O O C Al O O O O O O O C O O C O C Al O C O C", "tags": "11111101011001100110110011000111111010000000110010101101010001010100000021221212222211112112111112211221111222121222221121212211222221111121221111111111111111111111111", "positions_angstrom": [[8.021, 4.713, 16.065], [5.069, 6.352, 12.791], [9.155, 10.019, 10.642], [1.157, 0.223, 10.345], [9.617, 3.813, 10.105], [1.189, 5.072, 10.718], [4.453, 9.65, 6.793], [10.602, 0.437, 12.686], [8.537, 1.467, 6.345], [9.154, 6.538, 10.868], [4.056, 5.269, 12.148], [7.376, 3.233, 5.032], [0.946, 4.693, 7.034], [3.968, 2.139, 12.938], [5.972, 0.028, 10.593], [6.876, 3.673, 8.955], [5.668, 2.308, 6.557], [6.225, 0.042, 12.219], [0.705, 3.571, 10.241], [7.638, 4.477, 6.073], [7.345, 4.814, 9.991], [6.974, 2.129, 9.431], [7.037, 1.801, 5.817], [3.736, 7.984, 8.852], [1.28, 1.092, 11.746], [10.302, 10.25, 9.559], [4.227, 7.091, 6.446], [0.634, 2.072, 6.625], [2.06, 8.692, 6.927], [9.521, 8.593, 12.722], [3.526, 2.241, 14.432], [4.007, 5.832, 10.54], [7.804, 0.246, 12.652], [0.852, 2.624, 11.5], [10.386, 6.182, 12.965], [10.15, 5.696, 7.057], [9.081, 7.084, 12.397], [1.544, 3.213, 7.363], [5.978, 0.838, 9.204], [6.539, 0.26, 5.44], [0.088, 8.867, 8.759], [5.784, 6.479, 8.422], [7.687, 3.846, 7.571], [4.573, 2.698, 7.683], [6.078, 7.507, 12.303], [4.82, 6.951, 9.642], [0.469, 8.68, 7.177], [9.09, 5.178, 5.932], [5.867, 7.624, 10.68], [5.279, 3.87, 8.597], [7.78, 1.577, 16.826], [10.352, 9.984, 6.401], [2.582, 5.688, 12.811], [9.238, 10.131, 12.26], [9.738, 0.863, 8.532], [1.2, 5.885, 12.094], [5.798, 6.813, 6.815], [8.898, 5.263, 9.925], [4.536, 1.378, 8.639], [9.944, 0.983, 6.931], [3.575, 8.362, 7.263], [7.538, 6.946, 12.791], [6.461, 5.6, 5.986], [2.815, 1.207, 12.171], [6.073, 9.755, 6.656], [4.164, 3.649, 12.184], [9.519, 5.755, 8.551], [6.605, 8.215, 6.504], [3.15, 3.108, 7.022], [6.627, 10.364, 8.072], [1.504, 2.949, 8.951], [10.481, 7.232, 6.66], [5.906, 1.791, 22.514], [2.277, 5.632, 18.689], [2.404, 8.512, 23.904], [2.401, 9.766, 22.321], [11.164, 3.111, 20.566], [7.653, 5.927, 22.804], [6.53, 10.499, 15.883], [2.406, 7.04, 22.516], [7.652, 4.552, 24.274], [9.4, 9.768, 22.321], [11.153, 5.929, 22.804], [5.906, 3.26, 23.906], [9.421, 8.07, 18.606], [2.399, 4.296, 20.189], [11.148, 1.652, 19.152], [11.135, 5.667, 20.671], [9.403, 7.043, 22.514], [2.49, 9.446, 14.506], [4.13, 3.18, 20.449], [2.407, 4.514, 22.324], [9.468, 10.862, 18.75], [7.667, 0.409, 20.66], [4.023, 6.876, 18.683], [2.4, 9.454, 20.174], [4.03, 1.753, 18.98], [4.155, 2.112, 24.332], [4.153, 4.553, 24.282], [4.189, 8.337, 20.319], [9.448, 4.219, 20.215], [11.149, 2.114, 24.331], [4.156, 7.364, 24.332], [7.745, 5.69, 20.668], [9.448, 5.585, 18.682], [7.798, 6.752, 19.011], [5.906, 2.794, 18.734], [7.653, 9.804, 24.279], [9.404, 1.796, 22.505], [5.904, 7.042, 22.512], [4.19, 0.431, 20.6], [11.151, 0.678, 22.805], [5.863, 4.293, 20.149], [7.652, 7.361, 24.331], [11.154, 7.364, 24.33], [5.91, 9.767, 22.319], [5.901, 4.515, 22.323], [4.153, 0.678, 22.804], [7.468, 8.368, 20.163], [2.332, 10.87, 18.782], [2.403, 1.79, 22.521], [5.806, 9.518, 20.238], [5.905, 8.512, 23.904], [3.282, 8.997, 11.61], [4.154, 9.805, 24.273], [9.404, 3.262, 23.9], [7.721, 1.708, 19.015], [7.668, 3.194, 20.436], [9.404, 4.52, 22.318], [7.658, 2.111, 24.328], [9.403, 8.512, 23.905], [11.152, 4.555, 24.275], [7.656, 0.675, 22.803], [4.133, 5.676, 20.525], [9.476, 2.836, 18.681], [11.158, 6.932, 19.064], [9.362, 9.501, 20.16], [11.129, 8.374, 20.473], [2.404, 3.263, 23.908], [6.092, 10.775, 18.668], [4.154, 5.925, 22.808], [11.149, 9.805, 24.276], [11.127, 10.873, 20.707], [6.006, 5.859, 18.729], [9.599, 3.36, 15.035], [2.307, 8.107, 18.591], [2.318, 2.839, 18.695], [8.799, 4.005, 15.576], [4.54, 2.47, 15.846], [1.444, 7.596, 11.356], [5.858, 9.043, 12.788], [4.31, 1.062, 16.941], [4.1, 3.857, 16.862], [4.115, 6.102, 16.693], [0.828, 10.23, 15.921], [5.337, 1.272, 12.722], [2.388, 8.308, 11.485], [8.918, 7.571, 15.589], [6.25, 2.157, 15.337], [6.882, 1.26, 16.019], [10.983, 6.994, 16.476], [9.929, 7.296, 16.078], [5.361, 10.097, 17.2], [4.655, 4.754, 14.946], [4.297, 4.959, 16.148], [5.152, 8.522, 17.89], [1.672, 9.849, 15.231]]}, "run_times": ["melt and quench of 2 cells with the learned potential PET-MAD, 64 runs (167 atoms): 2,160 to 5,905 s each on 4 vCPUs (AMD EPYC, Intel Xeon).", "r²SCAN relaxation, 125 runs (167 atoms): 148 to 845 s each on 16 vCPUs (AMD EPYC, Intel Xeon).", "HSE06 single point, 4 runs (167 atoms): 375 to 515 s each on 16 vCPUs (AMD EPYC)."]}